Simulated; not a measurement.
{"formula": "GdAl2", "space_group": "Fd-3m", "property": "the elastic constants, and the bulk, shear and Young's moduli", "method": {"name": "small strains, starting from the crystal as relaxed in BEEF-vdW", "program": "VASP 6.6.1", "run_in": "BEEF-vdW", "as_run": ["VASP strained the relaxed crystal, in BEEF-vdW."], "in_general": "The cell is strained slightly along each independent direction, its atoms are relaxed, and the elastic constants are read from the stresses, in the ground state's own method and magnetic order. The moduli are Hill's means for a dense polycrystal at 0 K. They say how a perfect crystal gives at first, and nothing of when it yields or breaks. Our DFT code, VASP or ABINIT gives the forces and stresses, and our own scripts fit the constants to them. Outside our DFT code they also relax the atoms, and they correct VASP's stress for its cutoff."}, "notes": ["VASP strained the relaxed crystal, in BEEF-vdW."], "values": {"bulk_modulus_in_GPa": 77, "shear_modulus_in_GPa": 62, "Young's_modulus_in_GPa": 147}, "structure": {"origin_choice": 2, "cell": {"a": 7.917}, "sites": [["Gd", "8a", 0.125, 0.125, 0.125], ["Al", "16d", 0.5, 0.5, 0.5]], "relaxed_in": "BEEF-vdW", "starting_structure": "a calculated one from the Materials Project"}, "notes_on_the_results": {"notes": ["Elastic constants in GPa (atoms relaxed under strains of about 2%): C₁₁ = 166, C₁₂ = 33.1, C₄₄ = 59.2.", "A polycrystal, by Hill's mean: bulk modulus 77.5 GPa, shear modulus 62.0 GPa, Young's modulus 147 GPa, Poisson's ratio 0.18."]}, "run_times": {"this_calculation": ["The learned potential PET-OMat, finite-difference Hessian to precondition DFT's relaxation, 3 runs (6 atoms): 1 to 8 s each on 4 vCPUs (Intel Xeon), summing to 15 s.", "VASP, BEEF-vdW relaxation in a fixed cell for the elastic constants, 3 runs (6 atoms, 12×12×12 k-mesh, spin-polarised): from 5.1 min (1 step) to 14 min (3 steps) on 16 vCPUs, summing to 32 min.", "Together these used 8.4 vCPU-hours."]}}